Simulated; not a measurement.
{"formula": "La3In3AlGe2", "space_group": "P-62m", "property": "optical response and colour of a metal", "method": {"name": "r²SCAN", "program": "dft", "known_error": "In our tests on 21 metals, its reflectance near 633 nm missed the measured one by 4 percentage points in the median, but by 19 to 28 in copper, TiN and AuAl₂, and in an earlier test by 38 in VN."}, "notes": ["The spectrum is that of independent particles, without local fields or spin–orbit coupling. The free electrons' damping isn't calculated, but taken as 0.1 eV. The transitions between bands are smeared by 0.1 eV, and their lifetimes, which would smooth peaks and dips, are left out.", "A reflectance is a flat surface's at normal incidence, and the colour is that of its mirror reflection in daylight. They and ε are means over polarisations. The film is free-standing and has that mean ε, and the sunlight is AM1.5G. The sphere is far smaller than the wavelength, and a value for a range is a mean over photon energy. The dip is the lowest clear local minimum from 390 to 750 nm, and its place is only rough.", "r²SCAN misplaces the f levels of La, so the transitions from or to them are unreliable.", "The lowest plasmon is taken as the first energy at which ε₁ rises through zero with an ε₂ under 2, or under 5 if that zero is sharp. The strongest peak of energy loss can lie far higher. Over 8 eV ε₁ often grazes zero, so the plasmon can be many eV wide, and another zero could have counted. Its energy hasn't been tested against measurement."], "values": {"unscreened_plasma_energy_of_free_electrons_eV": 1.97, "least_unscreened_plasma_energy_over_polarisations_eV": 1.84, "polarisation_of_plasmon_and_onset": "along c", "lowest_plasmon_eV": 13.09, "interband_onset_eV": null, "reflectance_percent": {"450 nm": 59, "550 nm": 56, "633 nm": 52, "650 nm": 53}, "permittivity_at_633_nm": {"ε1": 3.4, "ε2": 21}, "dip_in_reflectance": {"wavelength_nm": 630, "reflectance_percent": 52}, "interband_ε2": {"0.5 eV": 45, "0.75 eV": 55, "1 eV": 62, "1.25 eV": 44, "1.5 eV": 31, "2 eV": 21, "3 eV": 17, "5 eV": 5.7}, "colour_CIELAB": {"L*": 79, "a*": -2, "b*": -4, "C*": 4}, "sunlight_absorbed_by_an_opaque_piece_percent": 39, "daylight_through_a_10_nm_film_percent": 17, "width_of_hyperbolic_range_eV": 0.0, "absorption_of_a_small_sphere_in_water_um2_per_um3": {"400 to 700 nm": 12, "700 to 1350 nm": 4.2}, "mean_interband_ε2_from_800_to_2500_nm": 49}, "structure": {"cell": {"a": 7.715, "c": 4.449}, "sites": [["La", "3f", 0.4018, 0, 0], ["In", "3g", 0.753, 0, 0.5], ["Al", "1a", 0, 0, 0], ["Ge", "2d", "1/3", "2/3", 0.5]], "relaxed_in": "r²SCAN", "starting_structure": "a calculated one from the Alexandria database"}, "ground_state": {"method": "r²SCAN", "program": "dft", "energy_above_hull_meV_per_atom": 75, "magnetic_order": "none"}, "notes_on_the_results": {"notes": ["The free electrons' plasma energy is 1.97 eV (1.8 across c and 2.2 along c). The plasmon is given for light polarised along c, where the crystal conducts best. That polarisation's ε₁ first rises through zero at 0.21 eV, but with an ε₂ of 104 that is too damped to count as a plasmon. The lowest zero that is sharp, or has little loss, is the plasmon at 13.09 eV.", "Up to 8 eV, the mean ε₂ of the transitions between bands has local peaks of 65 at 0.9 eV and 27 at 2.4 eV. For light polarised along c, the ε₂ of the transitions between bands is already over 1 at 0.3 eV, the lowest energy that is looked at, so no onset is given. A clear window, in which it stays under 1 just above the plasmon, is looked for only where the plasmon lies under 5 eV.", "The absorption of a small sphere of it in water has no strong, clear peak between 0.5 and 5 eV, but rises to 91 μm² per μm³ by 5 eV. The sphere's plasmon needs ε₁ near −3.5 and a small ε₂.", "From 0.97 eV to 1.24 eV, ε₁ is negative for one polarisation and positive for another, and that is the widest of several such stretches. But to count as hyperbolic it has to be larger in size than ε₂ in both, and no such range is 0.05 eV wide. Within that stretch it comes nearest at 1.08 eV, where ε is 8.6 + 58i across c and −8.0 + 54i along c."]}, "run_times": {"this_property": ["r²SCAN single point with independent-particle optics (9 atoms, 360 k-points, 153 bands, k·p interpolation between the k-points): 85 s on 4 vCPUs (AMD EPYC)."]}}